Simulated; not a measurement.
{"formula": "LiHf(CO3)(PO4)", "space_group": "Pmn2_1", "property": "spin–orbit splittings at the band edges", "method": {"name": "r²SCAN with spin–orbit coupling", "program": "dft", "known_error": "In our tests on 11 semiconductors with no atom heavier than tellurium, r²SCAN's split-off energies were typically 5% under the measured ones (in Carrier and Wei, arXiv:cond-mat/0403409), while its gaps are usually too narrow, and its spin splittings have had only one test against measurement (Sakano et al., arXiv:1205.3005)."}, "notes": ["The bands, and so the gap, were made self-consistent with spin–orbit coupling, with no atom moved.", "Coordinates of k are in the reciprocal axes of the conventional cell.", "The remaining notes are on the crystal's structure and ground state.", "The gap in r²SCAN is typically 20 to 30% too narrow, by our tests."], "structure": {"cell": {"a": 5.62, "b": 9.844, "c": 6.587}, "sites": [["Li", "2a", 0, 0.0948, 0], ["Hf", "2a", 0, 0.6539, 0.4175], ["C", "2a", 0, 0.9121, 0.3491], ["P", "2a", 0, 0.5629, 0.9164], ["O", "2a", 0, 0.0232, 0.2647], ["O", "2a", 0, 0.6515, 0.1051], ["O", "2a", 0, 0.6528, 0.7277], ["O", "4b", 0.1944, 0.843, 0.3963], ["O", "4b", 0.2197, 0.4704, 0.9156]], "relaxed_in": "r²SCAN", "starting_structure": "a calculated one from the Alexandria database"}, "values": {"r²SCAN_gap_without_the_coupling_eV": 5.75, "r²SCAN_gap_with_the_coupling_eV": 5.67, "valence_top_at": "Γ", "conduction_bottom_at": "near k = (0, 0.33, 0)", "valence_spin_splitting_meV": 0, "valence_spin_splitting_coefficient_α_eV_Å": "under 0.05", "conduction_spin_splitting_meV": 31, "conduction_spin_splitting_coefficient_α_eV_Å": 0.17}, "ground_state": {"method": "r²SCAN", "program": "dft", "energy_above_hull_meV_per_atom": 56, "magnetic_order": "none"}, "notes_on_the_results": {"notes": ["Without the coupling, neither edge is a threefold level that lies clear of the other bands, so no split-off energy is given.", "Spins at the valence edge: the band's two branches lie within 1 meV of each other. Near Γ they have no splitting that is linear in k, or one with a coefficient under 0.05 eV Å.", "Spins at the conduction edge: the band's two branches lie 31 meV apart. The edge lies 0.106 Å⁻¹ from the zone-boundary point k = (0, 0.5, 0), where time reversal makes them meet, and 9.7 meV lower than the band there. Near that point they part by 2αk, with a linear coefficient α of 0.17 eV Å along [0 1 0], 0.06 along [1 0 0], and next to nothing at right angles to both. The spins keep mostly to one axis, along [1 0 0]. Their component along it makes up 100% of their squared length, with each direction of k weighted by its splitting squared. But the spin–orbit field that splits the branches keeps less to one axis than the spins do, since they follow it more fully along some axes than along others. The field's share, which is the largest α² over the sum of α² along α's three principal axes, is 89%, and counts as the overall share. Rashba's pattern makes up 47% of the spins' squared length, with the same weights."]}, "run_times": {"this_property": ["r²SCAN+SOC single point with band energies (22 atoms, 24 k-points, with a search for the band edges over many further k-points): 3.5 min on 16 vCPUs (Intel Xeon)."]}}